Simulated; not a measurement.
{"formula": "PdPtSe2", "space_group": "P-4m2", "property": "optical response and colour of a metal", "method": {"name": "r²SCAN", "program": "dft", "known_error": "In our tests on 21 metals, its reflectance near 633 nm missed the measured one by 4 percentage points in the median, but by 19 to 28 in copper, TiN and AuAl₂, and in an earlier test by 38 in VN."}, "notes": ["The spectrum is that of independent particles, without local fields or spin–orbit coupling. The free electrons' damping isn't calculated, but taken as 0.1 eV. The transitions between bands are smeared by 0.1 eV, and their lifetimes, which would smooth peaks and dips, are left out.", "A reflectance is a flat surface's at normal incidence, and the colour is that of its mirror reflection in daylight. They and ε are means over polarisations. The film is free-standing and has that mean ε, and the sunlight is AM1.5G. The sphere is far smaller than the wavelength, and a value for a range is a mean over photon energy."], "caution": "Some of these results are doubtful; see the notes after them.", "structure": {"cell": {"a": 3.671, "c": 12.924}, "sites": [["Pd", "2g", 0, 0.5, 0.1257], ["Pt", "2g", 0, 0.5, 0.6244], ["Se", "1a", 0, 0, 0], ["Se", "1d", 0, 0, 0.5], ["Se", "2e", 0, 0, 0.2514]], "relaxed_in": "r²SCAN", "starting_structure": "a calculated one, made by putting other elements into a structure from the Materials Project or the Crystallography Open Database and relaxing it with the learned potential PET-OMat"}, "values": {"unscreened_plasma_energy_of_free_electrons_eV": null, "polarisation_of_plasmon_and_onset": "none, as they are those of the mean ε", "lowest_plasmon_eV": null, "interband_onset_eV": null, "reflectance_percent": {"450 nm": 43, "550 nm": 43, "633 nm": 46, "650 nm": 46}, "permittivity_at_633_nm": {"ε1": 13, "ε2": 18}, "interband_ε2": {"0.5 eV": 1.8, "0.75 eV": 1.4, "1 eV": 3.5, "1.25 eV": 6.7, "1.5 eV": 11, "2 eV": 18, "3 eV": 13, "5 eV": 7.4}, "colour_CIELAB": {"L*": 72, "a*": 2, "b*": 1, "C*": 2}, "sunlight_absorbed_by_an_opaque_piece_percent": 58, "daylight_through_a_10_nm_film_percent": 27, "width_of_hyperbolic_range_eV": 0.0, "absorption_of_a_small_sphere_in_water_um2_per_um3": {"400 to 700 nm": 11, "700 to 1350 nm": 1.7}, "mean_interband_ε2_from_800_to_2500_nm": 4.7}, "ground_state": {"method": "r²SCAN", "program": "dft", "energy_above_hull_meV_per_atom": 26, "magnetic_order": "none"}, "notes_on_the_results": {"notes": ["In this method it is a semimetal, whose few free carriers depend on how the Fermi level is smeared. Their plasma energy comes out about 0.9 eV (0.8 across c and 1.0 along c), which is too rough to count as a value, and the plasmon gets none either.", "Up to 8 eV, the mean ε₂ of the transitions between bands has local peaks of 18 at 2.0 eV and 8.7 at 4.8 eV. It is already over 1 at 0.3 eV, the lowest energy that is looked at, so no onset is given.", "At 633 nm, depending on the polarisation, it reflects 43% across c and 51% along c, a contrast of 8 points.", "Between 0.5 and 5 eV, a small sphere of it in water absorbs with its most prominent peak at 4.00 eV, where its cross-section for each volume is 45 μm² per μm³ and ε is 0.60 + 6.4i. The sphere's plasmon needs ε₁ near −3.5 and a small ε₂.", "From 4.87 eV to 6.92 eV, ε₁ is negative for one polarisation and positive for another, and that is the widest of several such stretches. But to count as hyperbolic it has to be larger in size than ε₂ in both, and no such range is 0.05 eV wide. Within that stretch it comes nearest at 5.70 eV, where ε is 1.5 + 7.0i across c and −1.8 + 8.4i along c.", "The remaining notes are on the crystal's structure and ground state.", "Spin–orbit coupling takes the ground state's density of states at the Fermi level from 0.12 to 0.15 per eV per atom."]}, "run_times": {"this_property": ["r²SCAN single point with independent-particle optics (8 atoms, 392 k-points, 139 bands, k·p interpolation between the k-points): 2.2 min on 4 vCPUs (AMD EPYC)."]}}